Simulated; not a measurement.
{"formula": "RbAuThTe3", "space_group": "Cmcm", "property": "band gap", "method": {"name": "HSE06, without phonons or spin–orbit coupling, but for the values that name the coupling", "program": "dft", "known_error": "In our tests on 150 semiconductors to which it gave 1 to 4 eV, HSE06 missed the measured gap by 0.3 eV on average, and was up to about 1 eV too narrow in ionic ones."}, "notes": ["The change that spin–orbit coupling makes to the gap is from HSE06 made self-consistent with it.", "In our tests on 16 gaps under 4 eV, HSE06 with the coupling was 0.2 eV narrower than measured on average, and it can be 1 eV narrower in an ionic crystal.", "Coordinates of k are in the reciprocal axes of the conventional cell."], "values": {"band_gap_eV": 1.54, "gap_type": "indirect, but nearly direct", "valence_top_at": "Γ", "conduction_bottom_at": "zone-boundary point k = (0, 1, 0)", "least_direct_gap_eV": 1.57, "least_direct_gap_at": "Γ", "band_gap_with_spin_orbit_eV": 1.41, "gap_type_with_spin_orbit": "indirect", "least_direct_gap_with_spin_orbit_eV": 1.44}, "structure": {"cell": {"a": 4.467, "b": 15.977, "c": 11.553}, "sites": [["Rb", "4c", 0, 0.2473, 0.25], ["Au", "4c", 0, 0.5341, 0.25], ["Th", "4a", 0, 0, 0], ["Te", "4c", 0, 0.9263, 0.25], ["Te", "8f", 0, 0.3667, 0.5536]], "relaxed_in": "r²SCAN+rVV10", "starting_structure": "a calculated one from the Open Quantum Materials Database"}, "ground_state": {"method": "r²SCAN+rVV10", "program": "dft", "energy_above_hull_meV_per_atom": 0, "band_gap_eV": 1.31, "band_gap_with_spin_orbit_eV": 1.21, "magnetic_order": "none"}, "run_times": {"this_property": ["HSE06 single point (12 atoms, 48 k-points): 35 s on 32 vCPUs (Intel Xeon).", "HSE06 single point (12 atoms, 12 k-points): 15 s on 16 vCPUs (AMD EPYC).", "HSE06+SOC single point (12 atoms, 12 k-points): 65 s on 16 vCPUs (AMD EPYC).", "Together these used 40 vCPU-minutes."]}}